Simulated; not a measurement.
{"formula": "Ba3Sb2O6", "space_group": "P-1", "property": "surface energy and band edges", "of": {"face": "(0 0 1)", "termination": "Ba, with Sb at 0.26 Å beneath it as cut"}, "method": {"name": "r²SCAN on a slab, with HSE06 for the band edges that are marked so", "program": "dft", "known_error": "In our tests on ten faces, ionisation energies were on average 0.4 eV off in HSE06 and 0.8 in r²SCAN, and up to 1.1 and 1.7 too low (MgO), and seven faces' affinities 0.3 and 0.4 eV off on average, and up to 0.9 and 1.2; the surface energy is untested."}, "notes": ["The slab is bare and stoichiometric. A learned potential (PET-OMat) chose its cut and starting positions, from which r²SCAN relaxed it, with its middle held. A reconstruction may have been missed.", "The values leave out spin–orbit coupling.", "The remaining notes are on the crystal's structure and ground state.", "The gap in r²SCAN is typically 20 to 30% too narrow, by our tests."], "caution": "Some of these results are doubtful; see the notes after them.", "structure": {"cell": {"a": 6.166, "b": 9.799, "c": 12.159, "alpha": 105.02, "beta": 90.39, "gamma": 107.98}, "sites": [["Ba", "1a", 0, 0, 0], ["Ba", "2i", 0.1498, 0.2753, 0.7886], ["Ba", "2i", 0.2201, 0.3971, 0.2041], ["Ba", "2i", 0.3893, 0.7895, 0.4392], ["Ba", "2i", 0.4866, 0.966, 0.7996], ["Sb", "2i", 0.0453, 0.0986, 0.3777], ["Sb", "2i", 0.2387, 0.4956, 0.583], ["Sb", "2i", 0.3167, 0.6644, 0.9936], ["O", "2i", 0.0102, 0.5654, 0.3223], ["O", "2i", 0.0276, 0.1108, 0.22], ["O", "2i", 0.0664, 0.7487, 0.012], ["O", "2i", 0.2056, 0.9514, 0.3455], ["O", "2i", 0.2663, 0.0384, 0.6386], ["O", "2i", 0.3776, 0.7082, 0.6556], ["O", "2i", 0.3907, 0.68, 0.1516], ["O", "2i", 0.4353, 0.4184, 0.6584], ["O", "2i", 0.4365, 0.1616, 0.0205]], "relaxed_in": "r²SCAN", "starting_structure": "a measured one from the Crystallography Open Database", "slab": {"atoms": 66, "thickness_A": 23.4, "surface_cell": {"a": 6.17, "b": 9.8, "gamma": 108.0}}}, "values": {"surface_energy_J_per_m2": 0.17, "ionisation_energy_eV": 3.91, "electron_affinity_eV": 0.74, "ionisation_energy_hse06_eV": 4.25, "electron_affinity_hse06_eV": 0.47, "gap_at_face_eV": 3.17, "tensile_surface_stress_averaged_over_directions_N_per_m": -0.1, "outer_atoms_move_out_from_slab_middle_A": {"Ba": -0.25}}, "ground_state": {"method": "r²SCAN", "program": "dft", "energy_above_hull_meV_per_atom": 0, "magnetic_order": "none"}, "notes_on_the_results": {"notes": ["The surface stress isn't converged with thickness: a thinner slab gives -0.3 N/m.", "The cut breaks 7.0 Ba–O (2.93 to 3.24 Å) bonds per nm², besides 3.5 Ba–O (3.48 Å) contacts, for the two new faces together."]}, "run_times": {"this_property": ["The learned potential PET-OMat, first guess at the structure, which DFT may not use (33 atoms): 11 s on 4 vCPUs (Intel Xeon).", "The learned potential PET-OMat, screening and relaxations of candidate slabs, 4 runs: from 87 s (at most 128 atoms, 1 face) to 12 min (at most 128 atoms, 14 faces) on 16 vCPUs (AMD EPYC), summing to 24 min.", "r²SCAN relaxation in a fixed cell, 6 runs (cell with vacuum): from 21 s (33 atoms, 6 k-points, 7 steps) to 82 s (99 atoms, 3 k-points, 9 steps) on 16 vCPUs (AMD EPYC), summing to 5.1 min.", "r²SCAN single point, 11 runs: from 12 s (66 atoms, 2 k-points, cell with vacuum) to 71 s (99 atoms, 8 k-points, cell with vacuum) on 16 vCPUs (AMD EPYC), summing to 6.2 min.", "r²SCAN single point (33 atoms, 4 k-points, cell with vacuum): 24 s on 4 vCPUs (AMD EPYC).", "r²SCAN single point with band energies, 5 runs: from 9 s (33 atoms, 12 k-points, bands at 1 k-point) to 4.0 min (99 atoms, 8 k-points, bands at 17 k-points, cell with vacuum) on 16 vCPUs (AMD EPYC), summing to 8.3 min.", "HSE06 single point with band energies (33 atoms, 12 k-points, bands at 4 k-points): 40 s on 32 vCPUs (AMD EPYC).", "HSE06 single point, 3 runs (cell with vacuum): from 29 s (33 atoms, 4 k-points) to 1.8 min (66 atoms, 2 k-points) on 16 vCPUs, summing to 3.5 min.", "Together these used 13 vCPU-hours.", "These runs were for 3 cuts of its faces together."]}}